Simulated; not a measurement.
{"formula": "UCl3·6H2O", "space_group": "P2/c", "property": "band gap", "method": {"name": "HSE06, without phonons or spin–orbit coupling", "program": "dft", "known_error": "We have no test on such magnets, and in our tests on four magnetic dioxides of actinides HSE06 missed the measured gap by 0.3 eV on average."}, "notes": ["Spin–orbit coupling, which is left out, splits a partly filled f shell, and may change this gap markedly.", "Coordinates of k are in the reciprocal axes of the conventional cell.", "The remaining notes are on the crystal's structure and ground state.", "A partly filled 5f shell has several states in r²SCAN, and a calculation can end in one that is up to 0.1 eV per atom above the lowest, with another gap and another ranking of the magnetic orders.", "The ground state's moments on uranium are the spins alone, without the orbital moments that spin–orbit coupling brings. The real moments on uranium, and their order, may be quite different, or they may vanish.", "r²SCAN puts the filled 5f levels of uranium too high and the empty ones too low, so the real gap may be much wider than r²SCAN's, as it was by 1.5 to 2 eV in our tests of three dioxides.", "r²SCAN+rVV10 can choose the wrong magnetic order, or give one to a crystal that really has none."], "caution": "The crystal's structure or ground state is in some doubt; see the notes after the results.", "structure": {"cell": {"a": 7.989, "b": 6.53, "c": 12.103, "beta": 127.49}, "sites": [["U", "2e", 0, 0.1484, 0.25], ["O", "4g", 0.0592, 0.4264, 0.1396], ["O", "4g", 0.2715, 0.0455, 0.2187], ["O", "4g", 0.3391, 0.3052, 0.4438], ["H", "4g", 0.0271, 0.4488, 0.8918], ["H", "4g", 0.2004, 0.4723, 0.1755], ["H", "4g", 0.2594, 0.091, 0.1369], ["H", "4g", 0.337, 0.0893, 0.7413], ["H", "4g", 0.378, 0.3442, 0.5347], ["H", "4g", 0.4719, 0.2634, 0.4626], ["Cl", "2f", 0.5, 0.62, 0.25], ["Cl", "4g", 0.2094, 0.1804, 0.9479]], "relaxed_in": "r²SCAN+rVV10", "starting_structure": "a calculated one from the Materials Project"}, "values": {"band_gap_eV": 2.81, "gap_type": "direct", "valence_top_at": "Γ", "conduction_bottom_at": "Γ", "least_direct_gap_eV": 2.81, "band_gap_with_spin_orbit_eV": null}, "ground_state": {"method": "r²SCAN+rVV10", "program": "dft", "energy_above_hull_meV_per_atom": 3, "band_gap_eV": 1.49, "band_gap_with_spin_orbit_eV": 1.24, "magnetic_order": "ferromagnetic", "kind_of_order_is_decided_in_this_method": false}, "notes_on_the_results": {"notes": ["Both edges belong to the majority spin.", "The valence bands are as high at the zone-boundary point k = (0.5, 0.5, 0), to within 0.01 eV.", "HSE06 with spin–orbit coupling isn't set up here for magnets. The change that the coupling makes in r²SCAN+rVV10 would leave a gap of 2.57 eV, but what it does to this partly filled shell there needn't hold in HSE06.", "The remaining notes are on the crystal's structure and ground state.", "The magnetic order is undecided, since the lowest states are too close to rank with confidence."]}, "run_times": {"this_property": ["HSE06 single point with band energies (44 atoms, 18 k-points, bands at 9 k-points, spin-polarised): 14 min on 16 vCPUs (AMD EPYC).", "HSE06 single point with band energies (44 atoms, 18 k-points, bands at 9 k-points, spin-polarised): 8.5 min on 32 vCPUs (AMD EPYC).", "PBEsol+U single point, 2 runs (44 atoms, 8 k-points, spin-polarised): 22 to 43 s each on 4 vCPUs (AMD EPYC).", "PBEsol+U search for the lowest filling of the orbitals (44 atoms, 8 k-points, spin-polarised, light settings): 2.3 min on 4 vCPUs (AMD EPYC).", "Together these used 8.5 vCPU-hours."]}}